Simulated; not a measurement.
{"fragment": "CHOH", "formula": "CH2O", "covered_by": "F*, 12 in the cell, or 10.7 a nm²", "face": "Mo(110)", "about": "Part of a network of reactions for the thermal atomic layer deposition of Mo on itself. The slab was cut from the crystal at rev-vdW-DF2's lattice (a = 3.149 Å), and is 6.7 Å thick, with its lowest 50% of atoms held. In rev-vdW-DF2's tests of this slab with Cl, CO and an adatom, a finer k-mesh than the energies' moved an energy of adsorption by up to 0.03 eV (1.5%), a wider cell (where the site was the same) by 0.02 eV (0.8%), and more held layers by 0.02 eV (0.9%), where the percentages are of those energies' mean size. ", "method": "Plane-wave PAW DFT in our DFT code. rev-vdW-DF2 made the structures and vibrations, from starts that learned potentials proposed, and r²SCAN+rVV10, optB88-vdW and RPBE are single points on those structures. optB88-vdW is close kin to rev-vdW-DF2, so their agreement shows little. RPBE has no dispersion, so it binds large fragments too weakly, to the slab and to each other. A star marks what is adsorbed. Energies are electronic, with no zero-point energy unless they say so. PET-MAD ran with D3 dispersion. The slab is Mo64, with its lowest 32 atoms held, in a cell of 1.12 nm² by 22.5 Å, with a dipole correction. Its k-mesh is 2×2 shifted for structures and 3×3 for energies, which are extrapolated from a Gaussian smearing of 0.2 eV. Each energy had a search for lower electronic states. rev-vdW-DF2's also tested for a magnet, and the other methods have spin only where it found one. In a bond or a structure the slab's atoms are marked (s) and the layer's (l), and z is from the slab's highest atom under the layer alone. Atoms count as bonded within 1.22 times the sum of their covalent radii plus 0.1 Å, and hollows of different stacking aren't told apart. Wavenumbers are with the slab held still, so by the reduced mass the stretch of a bond to one of its atoms is too low, by up to about half where that atom is much the lighter. The layer is held still too, so the stretch of a heavy atom's bond to one of its light atoms can be several times too low. The layer's copies are spectators, and whatever the equation names is added to them. Every structure has that same count, which stay whole on the slab but are arranged anew, and its energy is taken against the layer alone, as its own search arranged it, which needn't be the lowest way. What is added can squeeze the spectators into the rest of a small cell, which can cost more than on a wide face at this coverage. Only a metal atom that is added, bare or in a complex, may bond to spectators, and not if one of its ligands is their like. Any other bond to one counts as another species, and so as another step. Whether such a layer would form, or last at a process's temperature, isn't tested here.", "the_layer_alone_in_rev-vdW-DF2": {"copies_by_their_bonds": {"F to 3 Mo": 8, "F to 2 Mo": 4}}, "known_errors": ["Against 9 binding energies of H, O and small molecules on Ru, Rh and Ir, derived from measurements, the mean absolute error was 0.33 eV (29% of the mean size) in rev-vdW-DF2, 0.49 (43%) in r²SCAN+rVV10, 0.33 (29%) in optB88-vdW and 0.29 (25%) in RPBE. In rev-vdW-DF2, all of them were too strong. RPBE's error is mostly that of NH₃ and two alkanes, which it binds too weakly or not at all. In rev-vdW-DF2, 7 differences between them of over 0.2 eV (0.61 on average) were 25% off, and 100% had the right sign. So rev-vdW-DF2 missed our pass mark (0.2 eV and 25%, with differences under 50% off and 85% right in sign). Trends between faces are barely tested. No measured case had a halogen, a precursor or a large ligand, or was on Mo or a compound.", "That check is of clean faces. Among spectators only two values were checked, water's binding among O on Ru and CO's barrier to burning among O on Rh (with 0.44 of a layer, against the measured 0.5), and the mean absolute error was 0.18 eV (20% of the mean size) in rev-vdW-DF2, 0.33 (37%) in r²SCAN+rVV10, 0.18 (21%) in optB88-vdW and 0.27 (30%) in RPBE. These are too few for a pass.", "A lower arrangement may exist. A fragment that is no step's reactant has seldom had such a start.", "Of 161 random states and tops on covered faces, a search twice as long from another seed found one lower by over 0.1 eV for 29 (18%), by 1.12 eV at most, and only a higher one for 25. It found one for 1 of the 2 that had none.", "In 14 random cases with no spin in the narrower cells, VASP's r²SCAN+rVV10 gave the saddles' heights over their two ends within 0.008 eV of this program's on average (1.0% of their mean size), and 0.04 eV at worst."], "search": "The learned potential PET-MAD relaxed 72 starts, and then 64 changes to the lowest. Another learned potential relaxed the lowest again. DFT relaxed 5 of the proposed structures.", "reaction": "CH4(g) + H2O(g) → CHOH* + 2 H2(g)", "its_energy_eV": {"covered": {"rev-vdW-DF2": 1.06, "r²SCAN+rVV10": 1.16, "optB88-vdW": 1.06, "RPBE": 1.89, "range": "0.83 eV, 64% of their mean size (0.10 eV without RPBE)", "signs": "agree"}, "clean": {"rev-vdW-DF2": 0.97, "r²SCAN+rVV10": 1.02, "optB88-vdW": 0.99, "RPBE": 1.75}}, "rise_from_the_clean_face_eV": {"rev-vdW-DF2": 0.1, "r²SCAN+rVV10": 0.14, "optB88-vdW": 0.07, "RPBE": 0.14, "range": "0.07 eV, 62% of their mean size (0.07 eV without RPBE)", "signs": "agree"}, "in_rev-vdW-DF2": {"bonded": "C to 3 Mo; O to 2 Mo", "bonded_on_the_clean_face": "C to 3 Mo; H to 1 Mo; O to 1 Mo", "bonds_to_the_slab_Å": {"C1–Mo(s)": [2.13, 2.21, 2.41], "O3–Mo(s)": [2.22, 2.29]}, "own_bonds_Å": {"C1–H2": 1.1, "C1–O3": 1.56, "O3–H4": 0.98}, "bader_charge_e": -0.7, "bader_charges_e": {"C1": -0.34, "H2": 0.09, "O3": -1.05, "H4": 0.6}, "work_function_eV": {"the_layer_alone": 5.59, "with_it": 5.35}, "wavenumbers_cm-1": "203 234 285 401 468 507 539 676 1024 1191 2985 3485", "to_the_nearest_spectators_Å": ["H4–F(l) 2.49", "C1–F(l) 2.75", "C1–F(l) 2.95"], "structure_Å": "C1 0.00 0.00 1.44; H2 0.27 -0.36 2.44; O3 -0.69 1.38 1.68; H4 -0.40 1.85 2.49; Mo(s) -1.26 -0.94 0.00; Mo(s) 1.47 -0.67 -0.07; Mo(s) 0.54 1.73 -0.14; Mo(s) -2.20 1.92 0.05; F(l) 0.87 3.80 1.61; F(l) -2.59 -0.91 1.62; F(l) 2.75 -1.06 1.58"}, "doubts": ["Some of these results are doubtful; see the notes after them."], "notes_on_the_results": {"doubts": ["In rev-vdW-DF2 1 of 5 starts of CHOH* on the clean face didn't stay as they were. The lowest of those became COH* + H*, 0.67 eV below the given state, which may be short-lived."]}, "run_times": ["a search for a fragment's layers with the learned potential PET-MAD (90 atoms): 5,253 s on 16 vCPUs (AMD EPYC).", "anneals by molecular dynamics, and relaxations with a learned potential, and not DFT (76 atoms): 202 s on one shared H100.", "relaxations with a learned potential, and not DFT, 2 runs (76 to 80 atoms): 2 s each on one shared H100.", "rev-vdW-DF2 relaxation of a slab in our DFT code, 10 runs (76 to 80 atoms): 44 to 330 s each on 16 vCPUs (AMD EPYC, Intel Xeon).", "rev-vdW-DF2 single point on a slab in our DFT code, with a search for lower electronic states, 3 runs (76 to 80 atoms): 23 to 293 s each on 16 vCPUs (AMD EPYC).", "a search for a fragment's poses with the learned potential PET-MAD (68 atoms): 107 s on 16 vCPUs (AMD EPYC).", "a search for a fragment's poses among spectators with the learned potential PET-MAD (80 atoms): 393 s on 16 vCPUs (AMD EPYC).", "r²SCAN+rVV10 single point on a slab in our DFT code, with a search for lower electronic states, 2 runs (76 to 80 atoms): 183 to 634 s each on 16 vCPUs (Intel Xeon).", "optB88-vdW single point on a slab in our DFT code, with a search for lower electronic states, 2 runs (76 to 80 atoms): 45 to 161 s each on 16 vCPUs (AMD EPYC, Intel Xeon).", "RPBE single point on a slab in our DFT code, with a search for lower electronic states, 2 runs (76 to 80 atoms): 31 to 37 s each on 16 vCPUs (AMD EPYC).", "rev-vdW-DF2 force constants of an adsorbate by finite differences in our DFT code (80 atoms): 848 s on 16 vCPUs (Intel Xeon)."]}